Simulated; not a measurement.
{"formula": "LaAg2Zn10", "space_group": "Fmmm", "property": "orbital make-up of the electronic states", "method": {"name": "r²SCAN, with Löwdin's projections of the states", "program": "our DFT code", "known_error": "In our tests on 61 crystals, our DFT code and VASP agreed within 0.05 eV on a centre and 1 point on a share nine times in ten, but another choice of orbitals often changes a share by 10 to 60% of itself, and typically moves a centre by 0.1 eV, or by 0.3 for an early metal's d and 0.7 for a metal's p."}, "notes": ["Our DFT code projects the states on free atoms' orbitals, made orthogonal by Löwdin's method, and our own script averages over energy, so counts and shares are approximate.", "A shell's centre is the mean energy of the middle 80% of its filled states, over all its element's atoms, and its marks are the means around their 10% and 90% points. Its count includes its share of the bonds, so a formally empty shell has one too.", "In our tests against measurement (in arXiv:1505.05245 and arXiv:2007.11150), r²SCAN put the d states of Zn and Cd 1.6 to 3.2 eV too high.", "Energies are from the Fermi level, and states are counted down to −12 eV, or −17 for La 5d and Zn 3d. A shell may have gaps between its marks, so its centre is a mean and needn't be a level. Weight in a distant band can pull a mark far out, and the centre too.", "Densities of states are of both spins, and are converged to about 5%, except beside narrow peaks and in dips. Those at the Fermi level are averaged over about 0.1 eV, so beside a steep edge they take in its tail.", "The d shell of La is wide enough to take in part of the neighbours' states, so its weight in the filled states and at the Fermi level can be too high.", "The f shell of La is empty in the free atom, so its count is mixed in from other states, and its weight in the filled states and at the Fermi level depends much on the projection."], "caution": "Some of these results are doubtful; see the notes after them.", "structure": {"cell": {"a": 5.242, "b": 12.776, "c": 12.834}, "sites": [["La", "4a", 0, 0, 0], ["Ag", "8e", 0.25, 0.25, 0], ["Zn", "8d", 0.25, 0, 0.25], ["Zn", "16m", 0, 0.1108, 0.3846], ["Zn", "16m", 0, 0.1774, 0.1805]], "relaxed_in": "r²SCAN", "starting_structure": "a calculated one from the Alexandria database"}, "values": {"filled_shells": {"La 5d": {"electrons_per_atom": 3.3, "centre_eV": -1.91, "lower_mark_eV": -6.4, "upper_mark_eV": -0.2}, "La 4f": {"electrons_per_atom": 0.1, "centre_eV": -1.85, "lower_mark_eV": -6.3, "upper_mark_eV": -0.2}, "Ag 4d": {"electrons_per_atom": 9.8, "centre_eV": -5.33, "lower_mark_eV": -6.9, "upper_mark_eV": -4.1}, "Zn 3d": {"electrons_per_atom": 10.0, "centre_eV": -7.49, "lower_mark_eV": -8.1, "upper_mark_eV": -7.0}}, "states_at_the_fermi_level_per_eV_per_atom": 0.33, "mean_states_per_eV_per_atom_in_ranges_from_the_fermi_level": {"−1.5 to 0 eV": 0.39, "−0.3 to 0 eV": 0.4, "0 to 0.3 eV": 0.27, "0 to 1.5 eV": 0.25}, "shares_at_the_fermi_level_percent": {"La 5d": 26, "Ag 4d": 3, "La 4f": 2, "Zn 3d": 2, "the rest": 67}, "states_at_the_fermi_level_per_eV_per_atom_of_its_element": {"La 5d": 1.14, "La 4f": 0.085, "Ag 4d": 0.059, "Zn 3d": 0.007}}, "ground_state": {"method": "r²SCAN", "program": "our DFT code", "energy_above_hull_meV_per_atom": 72, "magnetic_order": "none"}, "notes_on_the_results": {"notes": ["Within 1.5 eV of the Fermi level the density of states, per eV and atom and averaged over about 0.1 eV, is highest (0.47) at −0.45 eV. It stays above half of that from −2.18 to +0.42 eV, which reaches beyond those 1.5 eV. Within 1.5 eV of the Fermi level it is lowest (0.21) at +0.55 eV.", "The rest of the states lies in shells that aren't named, such as most elements' outer s, or in no orbital, as between the atoms. At the Fermi level it is so large that the named shells are a poor description. Most metals' empty p shells aren't projected on, so their neighbours' counts and shares take in part of that weight."]}, "run_times": {"this_property": ["Our DFT code, r²SCAN single point with density of states (13 atoms, 8×8×8 k-mesh, 15×15×15 k-mesh for the density of states): 49 s on 16 vCPUs (AMD EPYC)."]}}